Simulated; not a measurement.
{"formula": "Cs2KAg2Br7", "space_group": "I4/mmm", "property": "optical response and colour of a metal", "method": {"name": "r²SCAN+rVV10", "program": "dft", "known_error": "In our tests on 21 metals, its reflectance near 633 nm missed the measured one by 4 percentage points in the median, but by 19 to 28 in copper, TiN and AuAl₂, and in an earlier test by 38 in VN."}, "notes": ["The spectrum is that of independent particles, without local fields or spin–orbit coupling. The free electrons' damping isn't calculated, but taken as 0.1 eV. The transitions between bands are smeared by 0.1 eV, and their lifetimes, which would smooth peaks and dips, are left out.", "A reflectance is a flat surface's at normal incidence, and the colour is that of its mirror reflection in daylight. They and ε are means over polarisations. The film is free-standing and has that mean ε, and the sunlight is AM1.5G. The sphere is far smaller than the wavelength, and a value for a range is a mean over photon energy. The dip is the lowest clear local minimum from 390 to 750 nm, and its place is only rough.", "The lowest plasmon is taken as the first energy at which ε₁ rises through zero with an ε₂ under 2, or under 5 if that zero is sharp. The strongest peak of energy loss can lie far higher."], "caution": "Some of these results are doubtful; see the notes after them.", "structure": {"cell": {"a": 5.36, "c": 27.704}, "sites": [["Cs", "4e", 0, 0, 0.1787], ["K", "2a", 0, 0, 0], ["Ag", "4e", 0, 0, 0.4047], ["Br", "2b", 0, 0, 0.5], ["Br", "4e", 0, 0, 0.3079], ["Br", "8g", 0, 0.5, 0.0877]], "relaxed_in": "r²SCAN+rVV10", "starting_structure": "a calculated one from the Alexandria database"}, "values": {"unscreened_plasma_energy_of_free_electrons_eV": 2.32, "least_unscreened_plasma_energy_over_polarisations_eV": 0.22, "polarisation_of_plasmon_and_onset": "across c", "lowest_plasmon_eV": 1.61, "interband_onset_eV": null, "width_of_clear_window_above_plasmon_eV": 0.0, "reflectance_percent": {"450 nm": 2, "550 nm": 4, "633 nm": 23, "650 nm": 28}, "permittivity_at_633_nm": {"ε1": -0.05, "ε2": 1.1}, "dip_in_reflectance": {"wavelength_nm": 460, "reflectance_percent": 2}, "interband_ε2": {"0.5 eV": 7.0, "0.75 eV": 5.2, "1 eV": 6.2, "1.25 eV": 6.0, "1.5 eV": 3.3, "2 eV": 0.94, "3 eV": 0.11, "5 eV": 0.69}, "plasmonic_quality_−ε1/ε2_at_633_nm": 0.05, "colour_CIELAB": {"L*": 30, "a*": 29, "b*": 26, "C*": 39}, "sunlight_absorbed_by_an_opaque_piece_percent": 69, "daylight_through_a_10_nm_film_percent": 91, "width_of_hyperbolic_range_eV": 0.5, "absorption_of_a_small_sphere_in_water_um2_per_um3": {"400 to 700 nm": 10, "700 to 1350 nm": 29}, "mean_interband_ε2_from_800_to_2500_nm": 5.4}, "ground_state": {"method": "r²SCAN+rVV10", "program": "dft", "energy_above_hull_meV_per_atom": 31, "magnetic_order": "none"}, "notes_on_the_results": {"notes": ["The free electrons' plasma energy is 2.32 eV (2.8 across c and 0.2 along c). The plasmon is given for light polarised across c, where the crystal conducts best. With the transitions between bands, the lowest plasmon lies at 1.61 eV, where that polarisation's ε₁ rises through zero and ε₂, with the free electrons' part, is 1.7. By axis, the lowest plasmons are: 1.61 eV across c and 2.03 eV along c.", "Up to 8 eV, the mean ε₂ of the transitions between bands has local peaks of 8.1 at 0.4 eV and 6.2 at 1.1 eV. For light polarised across c, the ε₂ of the transitions between bands is already over 1 at 0.3 eV, the lowest energy that is looked at, so no onset is given. But it falls under 1 higher up. Counting only energies below 5 eV, it stays there longest from 2.05 eV, and that stretch ends at 5.10 eV. It is over 1 at the plasmon, so no clear window, in which it would stay under 1, opens there.", "At 633 nm, by axis, ε is 0.26 + 1.2i across c and −0.69 + 0.76i along c. Depending on the polarisation, it reflects 13% across c and 42% along c, a contrast of 30 points by the unrounded values.", "Between 0.5 and 5 eV, a small sphere of it in water absorbs with its most prominent peak at 1.08 eV, where its cross-section for each volume is 59 μm² per μm³ and ε is −3.5 + 1.3i for the polarisation that absorbs most. The sphere's plasmon needs ε₁ near −3.5 and a small ε₂.", "From 0.3 eV, the lowest energy that is looked at, to 0.80 eV the crystal is hyperbolic: ε₁ is negative for one polarisation and positive for another, and in both larger in size than ε₂. The loss matters least at 0.54 eV, where ε is −27 + 11i across c and 17 + 6.9i along c. Its upper end is set by the positive ε₁, and just beyond it ε is 13 + 13i along c.", "Along the direction that has next to no free electrons, ε₁ is negative near 1.8 eV, just above a strong transition between bands. Local fields would move that resonance up, and its lifetime, which the smearing here gives no far tail, would weaken it. So a contrast, a colour or a hyperbolic range that rests on it is unreliable.", "The remaining notes are on the crystal's structure and ground state.", "By the formula's charges, there are holes on its Ag or its anions, which r²SCAN+rVV10 may spread too far. So the real crystal may have moments or a gap, as most other salts with such holes do in our calculations."]}, "run_times": {"this_property": ["r²SCAN+rVV10 single point with independent-particle optics (12 atoms, 144 k-points, 164 bands, k·p interpolation between the k-points): 2.6 min on 4 vCPUs (Intel Xeon)."]}}